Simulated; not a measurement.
{"material": "amorphous Y₀.₇Sc₀.₃O₁.₀₉N₀.₂₇ on Ge", "family": "amorphous insulators on silicon, germanium and other cubic channels", "design": {"channel": "Ge", "host": "Y", "guest": "Sc", "share": 0.3, "nitrogen": 0.2}, "what": "one periodic stack of amorphous Y₀.₇Sc₀.₃O₁.₀₉N₀.₂₇ and Ge(001), with two interfaces", "formula": "Sc16Y37Ge88N17O70", "method": "A stack is periodic, with two abrupt interfaces on Ge(001), and has no native oxide, interlayer, hydrogen or fixed charge. The insulator has just enough extra anions to take the electrons of the faces' cut bonds. The insulator was melted and quenched between the faces by the learned potential PET-MAD, with every mass set to 25 u, under restraints that keep the channel whole, its back bonds free of anions, the anions apart and the film unpolarised. Then r²SCAN relaxed it for up to about eight steps at one k-point, with the channel's inner planes held, and lined up the two sides by the potentials at their atoms. The insulator's edges are medians over 6 cells of the glass alone, which PET-MAD quenched and r²SCAN relaxed. They are from PBE0 with 1/ε∞ of exact exchange, in one snapshot of PET-MAD's zero-point and 300 K vibrations. The channel's edges are HSE06's at r²SCAN's lattice, with the valence edge raised as spin–orbit coupling raises r²SCAN's. The code is our DFT code, but for the channel's lattice and spin–orbit shift and the glass's ε∞, which are VASP's.", "check_against_measurements": {"summary": "This method failed its check, against internal photoemission from one group on 12 channels and photoemission from seven groups on silicon. Between channels, a change in the insulator's conduction edge over the channel's valence edge was 0.68 eV off (root mean square), where 0.5 was allowed and predicting no change gives 0.70. A change of insulator was 0.69 eV off for electrons, against 0.64, and 0.87 for holes, against 0.92. Without silica, both were about twice as far off as predicting no change. Against internal photoemission, the conduction edges of insulators other than silica lay 0.5 eV too low on silicon, on average, and 0.5 eV too high on germanium. Barriers for holes were 0.7 eV too high on average, and Al₂O₃'s and HfO₂'s on silicon 0.9 to 2.3 eV too high. Nine of the alloy channels weren't compared, SiGe among them. The channel's gap, which the barrier for electrons subtracts, is unchecked, as are the density, the permittivity and the bonds.", "properties": {}}, "caveats": ["The potential feels no long-range field, and it sets where the ions near the interface end up, and so the interface's dipole. Melting eight pairs again in r²SCAN moved their mean barriers by up to 0.7 eV, and the standard errors leave that out.", "A stack has a gap if r²SCAN gives it over 0.3 eV at its one k-point. The others are averaged in, and the mean is unsound if they are the majority.", "By our own rule, a cell is partly crystallised if its cations' strongest Bragg peak is over half a perfect crystal's. Glassy ones have 0.15 to 0.4 of it, and some lie between.", "The hybrid's gaps of these glasses can miss those of real films by about 2 eV either way. Silica's is 9.9 eV against a measured 8.9 (Afanas'ev and Stesmans, 2000)."], "this_stack": {"electron_barrier_ev": 1.934, "hole_barrier_ev": 1.635, "r2scan_gap_at_one_k_point_ev": 0.936}, "mean_of_all_stacks": {"electron_barrier_ev": 1.986, "hole_barrier_ev": 1.583, "percent_with_a_gap": 50.0}, "partly_crystallised": false, "strongest_bragg_peak_of_the_cations": 0.261, "mean_atom_of_the_channel_faces": {"bonds_to_insulator_anions": 1.812, "bonds_to_insulator_cations": 0.0, "bonds_along_the_face": 0.125, "share_with_under_four_bonds": 0.062}, "largest_force_left_ev_angstrom": 0.362, "quench_ps": 13.8, "structure_from_learned_potential": {"lattice_angstrom": [[11.361, 0.0, 0.0], [0.0, 11.361, 0.0], [0.0, 0.0, 32.261]], "sites_fractional": [["Ge", 0.0338, 0.9871, 0.4482], ["Ge", 0.2207, 0.2188, 0.4444], ["Ge", 0.988, 0.5024, 0.449], ["Ge", 0.3001, 0.7752, 0.4425], ["Ge", 0.4963, 0.0061, 0.4354], ["Ge", 0.7992, 0.2591, 0.4358], ["Ge", 0.5414, 0.5264, 0.4442], ["Ge", 0.7194, 0.7565, 0.4321], ["Ge", 0.1219, 0.3793, 0.403], ["Ge", 0.3667, 0.1323, 0.3953], ["Ge", 0.1421, 0.8675, 0.3984], ["Ge", 0.3919, 0.6226, 0.3987], ["Ge", 0.6361, 0.3714, 0.4005], ["Ge", 0.9011, 0.1087, 0.3963], ["Ge", 0.6142, 0.8866, 0.388], ["Ge", 0.8757, 0.6306, 0.3991], ["Ge", 0.0081, 0.2534, 0.3533], ["Ge", 0.2513, 0.0003, 0.3519], ["Ge", 0.0037, 0.7511, 0.3544], ["Ge", 0.2519, 0.5001, 0.3565], ["Ge", 0.502, 0.2546, 0.3542], ["Ge", 0.7572, 0.0056, 0.3515], ["Ge", 0.4969, 0.7481, 0.3497], ["Ge", 0.7529, 0.5017, 0.354], ["Ge", 0.125, 0.125, 0.3081], ["Ge", 0.375, 0.375, 0.3081], ["Ge", 0.125, 0.625, 0.3081], ["Ge", 0.375, 0.875, 0.3081], ["Ge", 0.625, 0.125, 0.3081], ["Ge", 0.875, 0.375, 0.3081], ["Ge", 0.625, 0.625, 0.3081], ["Ge", 0.875, 0.875, 0.3081], ["Ge", 0.0, 0.0, 0.2641], ["Ge", 0.25, 0.25, 0.2641], ["Ge", 0.0, 0.5, 0.2641], ["Ge", 0.25, 0.75, 0.2641], ["Ge", 0.5, 0.0, 0.2641], ["Ge", 0.75, 0.25, 0.2641], ["Ge", 0.5, 0.5, 0.2641], ["Ge", 0.75, 0.75, 0.2641], ["Ge", 0.125, 0.375, 0.2201], ["Ge", 0.375, 0.125, 0.2201], ["Ge", 0.125, 0.875, 0.2201], ["Ge", 0.375, 0.625, 0.2201], ["Ge", 0.625, 0.375, 0.2201], ["Ge", 0.875, 0.125, 0.2201], ["Ge", 0.625, 0.875, 0.2201], ["Ge", 0.875, 0.625, 0.2201], ["Ge", 0.0, 0.25, 0.1761], ["Ge", 0.25, 0.0, 0.1761], ["Ge", 0.0, 0.75, 0.1761], ["Ge", 0.25, 0.5, 0.1761], ["Ge", 0.5, 0.25, 0.1761], ["Ge", 0.75, 0.0, 0.1761], ["Ge", 0.5, 0.75, 0.1761], ["Ge", 0.75, 0.5, 0.1761], ["Ge", 0.125, 0.125, 0.1321], ["Ge", 0.375, 0.375, 0.1321], ["Ge", 0.125, 0.625, 0.1321], ["Ge", 0.375, 0.875, 0.1321], ["Ge", 0.625, 0.125, 0.1321], ["Ge", 0.875, 0.375, 0.1321], ["Ge", 0.625, 0.625, 0.1321], ["Ge", 0.875, 0.875, 0.1321], ["Ge", 0.0059, 0.9965, 0.085], ["Ge", 0.2393, 0.257, 0.0891], ["Ge", 0.998, 0.5085, 0.0844], ["Ge", 0.2386, 0.7564, 0.0857], ["Ge", 0.4997, 0.0025, 0.0864], ["Ge", 0.7523, 0.2487, 0.0871], ["Ge", 0.5001, 0.5033, 0.0909], ["Ge", 0.7402, 0.7596, 0.0858], ["Ge", 0.1165, 0.3722, 0.0393], ["Ge", 0.3677, 0.1336, 0.0481], ["Ge", 0.1406, 0.8933, 0.0334], ["Ge", 0.3615, 0.6128, 0.0489], ["Ge", 0.629, 0.387, 0.0476], ["Ge", 0.8777, 0.1237, 0.0425], ["Ge", 0.6084, 0.8762, 0.0369], ["Ge", 0.8811, 0.6554, 0.0414], ["Ge", 0.0084, 0.2284, 0.9917], ["Ge", 0.2584, 0.0569, 0.9878], ["Ge", 0.9909, 0.789, 0.987], ["Ge", 0.3043, 0.4385, 0.0055], ["Ge", 0.4692, 0.2905, 0.0117], ["Ge", 0.7652, 0.9905, 0.9953], ["Ge", 0.4503, 0.7442, 0.0001], ["Ge", 0.7587, 0.5138, 0.005], ["O", 0.1437, 0.4998, 0.7091], ["Sc", 0.9482, 0.8492, 0.6844], ["O", 0.7037, 0.0622, 0.9513], ["O", 0.504, 0.7817, 0.6496], ["Sc", 0.1646, 0.7978, 0.5369], ["Y", 0.8983, 0.5745, 0.9056], ["Sc", 0.6614, 0.4449, 0.5928], ["N", 0.2481, 0.2323, 0.6194], ["N", 0.6108, 0.3553, 0.799], ["Y", 0.3791, 0.3746, 0.597], ["O", 0.3055, 0.2868, 0.8691], ["Y", 0.216, 0.6233, 0.9253], ["O", 0.4791, 0.8192, 0.564], ["O", 0.7856, 0.7716, 0.5654], ["O", 0.7678, 0.0313, 0.557], ["O", 0.5065, 0.5353, 0.5908], ["Sc", 0.6807, 0.1779, 0.5899], ["Y", 0.8873, 0.7345, 0.5093], ["O", 0.5644, 0.6571, 0.978], ["Y", 0.8904, 0.0427, 0.8134], ["Y", 0.2381, 0.134, 0.8324], ["Y", 0.6407, 0.4662, 0.7443], ["O", 0.299, 0.4483, 0.9477], ["O", 0.5926, 0.0367, 0.6155], ["O", 0.246, 0.9473, 0.5542], ["Sc", 0.7339, 0.0237, 0.4985], ["Sc", 0.118, 0.4753, 0.545], ["Y", 0.646, 0.855, 0.6085], ["O", 0.3064, 0.9464, 0.8383], ["O", 0.5121, 0.2596, 0.9601], ["N", 0.4157, 0.1573, 0.5571], ["O", 0.5307, 0.9571, 0.8851], ["Y", 0.3928, 0.3778, 0.7948], ["Y", 0.4065, 0.6174, 0.5392], ["Y", 0.9012, 0.6296, 0.7798], ["O", 0.879, 0.3821, 0.4593], ["O", 0.9591, 0.6678, 0.6619], ["O", 0.5814, 0.218, 0.8875], ["O", 0.2668, 0.9822, 0.7383], ["Sc", 0.088, 0.1292, 0.7465], ["O", 0.3131, 0.4818, 0.6466], ["O", 0.0432, 0.0961, 0.5981], ["O", 0.2948, 0.2477, 0.4904], ["N", 0.8348, 0.4907, 0.7263], ["Y", 0.4522, 0.3627, 0.9031], ["O", 0.0487, 0.4946, 0.603], ["O", 0.0245, 0.9889, 0.7121], ["Y", 0.993, 0.0706, 0.914], ["Y", 0.3408, 0.8253, 0.6165], ["Sc", 0.378, 0.1209, 0.7445], ["O", 0.8161, 0.4269, 0.8674], ["Y", 0.8856, 0.6215, 0.598], ["Y", 0.4927, 0.2581, 0.5059], ["O", 0.7072, 0.5963, 0.7938], ["Y", 0.2052, 0.158, 0.5543], ["Y", 0.6512, 0.7836, 0.7588], ["Sc", 0.7971, 0.6226, 0.6888], ["O", 0.2484, 0.6924, 0.5788], ["Y", 0.1429, 0.0491, 0.6572], ["O", 0.2913, 0.4636, 0.5463], ["Y", 0.4282, 0.9734, 0.5293], ["O", 0.4712, 0.4935, 0.8466], ["O", 0.6347, 0.6486, 0.4609], ["O", 0.4146, 0.2118, 0.6954], ["O", 0.0551, 0.3105, 0.5468], ["Sc", 0.1136, 0.5768, 0.8323], ["O", 0.5661, 0.7727, 0.8235], ["O", 0.0862, 0.0222, 0.8009], ["N", 0.2454, 0.2303, 0.7667], ["O", 0.9536, 0.2191, 0.7769], ["O", 0.3281, 0.9779, 0.6554], ["O", 0.0093, 0.7605, 0.5612], ["Y", 0.3986, 0.6647, 0.8313], ["O", 0.4526, 0.1359, 0.8025], ["N", 0.9426, 0.2556, 0.9414], ["O", 0.6227, 0.6419, 0.7111], ["O", 0.4854, 0.4769, 0.4917], ["O", 0.1997, 0.7218, 0.8644], ["N", 0.704, 0.9801, 0.8087], ["O", 0.0116, 0.8968, 0.4934], ["N", 0.8129, 0.4664, 0.9588], ["O", 0.614, 0.4618, 0.9074], ["Sc", 0.2655, 0.6031, 0.7462], ["N", 0.0907, 0.4884, 0.8892], ["O", 0.2754, 0.7217, 0.4935], ["Y", 0.2654, 0.3396, 0.6939], ["O", 0.7326, 0.5594, 0.6341], ["O", 0.8015, 0.1811, 0.4839], ["O", 0.0053, 0.4678, 0.7965], ["N", 0.0157, 0.5663, 0.4987], ["N", 0.56, 0.0682, 0.4822], ["O", 0.5632, 0.3009, 0.6189], ["O", 0.296, 0.7108, 0.6791], ["Sc", 0.5799, 0.6307, 0.9187], ["Y", 0.6382, 0.1775, 0.825], ["Y", 0.4342, 0.1312, 0.6342], ["O", 0.6556, 0.2984, 0.5419], ["O", 0.9039, 0.9329, 0.8718], ["Y", 0.9551, 0.321, 0.8377], ["O", 0.7289, 0.6924, 0.8963], ["O", 0.3946, 0.8975, 0.4604], ["O", 0.8216, 0.8837, 0.6429], ["Y", 0.9933, 0.3833, 0.7336], ["N", 0.0762, 0.2393, 0.6891], ["O", 0.7668, 0.8557, 0.4726], ["Sc", 0.037, 0.8117, 0.8833], ["O", 0.3232, 0.7656, 0.9678], ["O", 0.957, 0.6796, 0.8468], ["N", 0.1378, 0.149, 0.9676], ["O", 0.1366, 0.9417, 0.9059], ["Y", 0.3327, 0.887, 0.9058], ["O", 0.8355, 0.7635, 0.7327], ["N", 0.3511, 0.7592, 0.7679], ["Y", 0.9332, 0.9317, 0.5899], ["Y", 0.1534, 0.3193, 0.9149], ["Y", 0.0207, 0.2846, 0.6195], ["Y", 0.702, 0.8686, 0.8674], ["Y", 0.8539, 0.3343, 0.531], ["O", 0.0705, 0.8784, 0.6381], ["O", 0.1246, 0.106, 0.4674], ["O", 0.8303, 0.2757, 0.5985], ["Y", 0.1491, 0.6031, 0.6507], ["O", 0.8904, 0.9138, 0.9705], ["O", 0.0975, 0.6933, 0.7739], ["O", 0.2676, 0.5307, 0.8043], ["O", 0.5192, 0.9282, 0.7405], ["O", 0.8248, 0.1809, 0.8567], ["Y", 0.1879, 0.8591, 0.7875], ["N", 0.4156, 0.4827, 0.7332], ["Y", 0.4812, 0.9415, 0.8096], ["N", 0.3728, 0.0308, 0.9506], ["O", 0.7967, 0.5028, 0.5541], ["O", 0.0797, 0.194, 0.8686], ["Sc", 0.5358, 0.0869, 0.9292], ["Y", 0.7533, 0.3069, 0.9193], ["Sc", 0.3791, 0.8566, 0.7137], ["O", 0.4204, 0.6944, 0.8984], ["Y", 0.467, 0.5961, 0.6694], ["Sc", 0.6562, 0.4832, 0.8401], ["N", 0.0303, 0.712, 0.9399]]}, "structure_after_r2scan": {"lattice_angstrom": [[11.361, 0.0, 0.0], [0.0, 11.361, 0.0], [0.0, 0.0, 32.261]], "sites_fractional": [["Ge", 0.0182, 0.0011, 0.4441], ["Ge", 0.2175, 0.2141, 0.4418], ["Ge", 0.9786, 0.4976, 0.4483], ["Ge", 0.2962, 0.7691, 0.4452], ["Ge", 0.4878, 0.9974, 0.4404], ["Ge", 0.7921, 0.2572, 0.4328], ["Ge", 0.5286, 0.5121, 0.4402], ["Ge", 0.7025, 0.7417, 0.4332], ["Ge", 0.1181, 0.3787, 0.4031], ["Ge", 0.365, 0.1223, 0.3959], ["Ge", 0.1351, 0.8656, 0.4016], ["Ge", 0.3835, 0.6214, 0.3981], ["Ge", 0.6314, 0.3664, 0.3976], ["Ge", 0.8946, 0.1137, 0.3925], ["Ge", 0.6086, 0.8845, 0.3906], ["Ge", 0.8686, 0.6282, 0.3996], ["Ge", 0.0083, 0.2547, 0.3518], ["Ge", 0.2469, 0.9936, 0.3523], ["Ge", 0.0006, 0.7488, 0.3549], ["Ge", 0.2483, 0.4979, 0.3552], ["Ge", 0.497, 0.2482, 0.3532], ["Ge", 0.7515, 0.0008, 0.3511], ["Ge", 0.4942, 0.7469, 0.3499], ["Ge", 0.7506, 0.4997, 0.353], ["Ge", 0.125, 0.125, 0.3081], ["Ge", 0.375, 0.375, 0.3081], ["Ge", 0.125, 0.625, 0.3081], ["Ge", 0.375, 0.875, 0.3081], ["Ge", 0.625, 0.125, 0.3081], ["Ge", 0.875, 0.375, 0.3081], ["Ge", 0.625, 0.625, 0.3081], ["Ge", 0.875, 0.875, 0.3081], ["Ge", 0.0, 0.0, 0.2641], ["Ge", 0.25, 0.25, 0.2641], ["Ge", 0.0, 0.5, 0.2641], ["Ge", 0.25, 0.75, 0.2641], ["Ge", 0.5, 0.0, 0.2641], ["Ge", 0.75, 0.25, 0.2641], ["Ge", 0.5, 0.5, 0.2641], ["Ge", 0.75, 0.75, 0.2641], ["Ge", 0.125, 0.375, 0.2201], ["Ge", 0.375, 0.125, 0.2201], ["Ge", 0.125, 0.875, 0.2201], ["Ge", 0.375, 0.625, 0.2201], ["Ge", 0.625, 0.375, 0.2201], ["Ge", 0.875, 0.125, 0.2201], ["Ge", 0.625, 0.875, 0.2201], ["Ge", 0.875, 0.625, 0.2201], ["Ge", 0.0, 0.25, 0.1761], ["Ge", 0.25, 0.0, 0.1761], ["Ge", 0.0, 0.75, 0.1761], ["Ge", 0.25, 0.5, 0.1761], ["Ge", 0.5, 0.25, 0.1761], ["Ge", 0.75, 0.0, 0.1761], ["Ge", 0.5, 0.75, 0.1761], ["Ge", 0.75, 0.5, 0.1761], ["Ge", 0.125, 0.125, 0.1321], ["Ge", 0.375, 0.375, 0.1321], ["Ge", 0.125, 0.625, 0.1321], ["Ge", 0.375, 0.875, 0.1321], ["Ge", 0.625, 0.125, 0.1321], ["Ge", 0.875, 0.375, 0.1321], ["Ge", 0.625, 0.625, 0.1321], ["Ge", 0.875, 0.875, 0.1321], ["Ge", 0.0098, 0.9926, 0.0852], ["Ge", 0.241, 0.2547, 0.0889], ["Ge", 0.9997, 0.5068, 0.0846], ["Ge", 0.2418, 0.752, 0.0857], ["Ge", 0.5015, 0.0, 0.087], ["Ge", 0.7549, 0.2462, 0.0879], ["Ge", 0.5019, 0.5001, 0.0915], ["Ge", 0.742, 0.7578, 0.0861], ["Ge", 0.1176, 0.3694, 0.0383], ["Ge", 0.3698, 0.1288, 0.0485], ["Ge", 0.1452, 0.8882, 0.033], ["Ge", 0.3632, 0.607, 0.0487], ["Ge", 0.632, 0.3832, 0.0485], ["Ge", 0.8839, 0.1222, 0.0436], ["Ge", 0.6113, 0.8745, 0.0368], ["Ge", 0.8818, 0.6518, 0.0419], ["Ge", 0.0148, 0.2193, 0.9913], ["Ge", 0.2652, 0.0509, 0.9882], ["Ge", 0.9937, 0.7801, 0.9884], ["Ge", 0.3095, 0.4295, 0.0062], ["Ge", 0.4755, 0.2826, 0.013], ["Ge", 0.7742, 0.9885, 0.9968], ["Ge", 0.4588, 0.7353, 0.0013], ["Ge", 0.7598, 0.5101, 0.0066], ["O", 0.1509, 0.4809, 0.7107], ["Sc", 0.9456, 0.8373, 0.6799], ["O", 0.7155, 0.0666, 0.9534], ["O", 0.524, 0.7518, 0.6487], ["Sc", 0.1874, 0.7813, 0.5437], ["Y", 0.9046, 0.5542, 0.9079], ["Sc", 0.6704, 0.4191, 0.5947], ["N", 0.2502, 0.2081, 0.6205], ["N", 0.6227, 0.3371, 0.8024], ["Y", 0.3806, 0.3624, 0.5965], ["O", 0.3124, 0.2737, 0.868], ["Y", 0.223, 0.6106, 0.9267], ["O", 0.4785, 0.7848, 0.5623], ["O", 0.7949, 0.7514, 0.563], ["O", 0.7693, 0.0204, 0.5544], ["O", 0.5164, 0.5014, 0.5841], ["Sc", 0.6813, 0.1577, 0.5873], ["Y", 0.8921, 0.7355, 0.5042], ["O", 0.5728, 0.6519, 0.9774], ["Y", 0.8955, 0.0189, 0.8111], ["Y", 0.2456, 0.1191, 0.8338], ["Y", 0.6558, 0.4506, 0.7484], ["O", 0.3034, 0.4349, 0.9481], ["O", 0.5604, 0.0003, 0.5983], ["O", 0.2556, 0.9413, 0.5537], ["Sc", 0.7412, 0.0092, 0.4956], ["Sc", 0.1184, 0.4615, 0.5416], ["Y", 0.6518, 0.8229, 0.6043], ["O", 0.3155, 0.9332, 0.8415], ["O", 0.5218, 0.2452, 0.9621], ["N", 0.388, 0.1693, 0.5636], ["O", 0.549, 0.9388, 0.886], ["Y", 0.4044, 0.3585, 0.7989], ["Y", 0.4195, 0.5988, 0.5365], ["Y", 0.9103, 0.612, 0.7797], ["O", 0.8721, 0.3759, 0.4585], ["O", 0.9639, 0.654, 0.6584], ["O", 0.5867, 0.2013, 0.889], ["O", 0.2626, 0.9673, 0.7428], ["Sc", 0.1083, 0.0925, 0.7476], ["O", 0.3243, 0.4623, 0.6491], ["O", 0.0451, 0.085, 0.5924], ["O", 0.2949, 0.2342, 0.4883], ["N", 0.8483, 0.4698, 0.7256], ["Y", 0.4576, 0.3439, 0.9053], ["O", 0.0564, 0.4793, 0.6006], ["O", 0.0284, 0.9776, 0.7067], ["Y", 0.9967, 0.0556, 0.9148], ["Y", 0.361, 0.7983, 0.6213], ["Sc", 0.3903, 0.097, 0.7461], ["O", 0.8222, 0.403, 0.871], ["Y", 0.8917, 0.6035, 0.5944], ["Y", 0.485, 0.2535, 0.5066], ["O", 0.7215, 0.5763, 0.7962], ["Y", 0.1933, 0.1388, 0.5455], ["Y", 0.6615, 0.7776, 0.7596], ["Sc", 0.8049, 0.6034, 0.6883], ["O", 0.253, 0.6738, 0.5857], ["Y", 0.1459, 0.0293, 0.6518], ["O", 0.2919, 0.453, 0.5464], ["Y", 0.4452, 0.966, 0.5398], ["O", 0.4828, 0.4773, 0.8494], ["O", 0.6151, 0.633, 0.4601], ["O", 0.4247, 0.188, 0.6966], ["O", 0.0545, 0.2968, 0.5438], ["Sc", 0.1164, 0.5573, 0.8344], ["O", 0.5705, 0.751, 0.8226], ["O", 0.0913, 0.9989, 0.8013], ["N", 0.2536, 0.2118, 0.766], ["O", 0.9691, 0.1955, 0.7733], ["O", 0.3318, 0.9564, 0.6565], ["O", 0.0184, 0.7688, 0.5523], ["Y", 0.4065, 0.644, 0.8332], ["O", 0.4589, 0.1188, 0.8043], ["N", 0.9485, 0.2418, 0.9406], ["O", 0.6335, 0.6217, 0.7137], ["O", 0.48, 0.4538, 0.488], ["O", 0.1995, 0.7104, 0.8632], ["N", 0.7124, 0.9464, 0.805], ["O", 0.9493, 0.9349, 0.4879], ["N", 0.8168, 0.4543, 0.9617], ["O", 0.6176, 0.4433, 0.9114], ["Sc", 0.2626, 0.5846, 0.7504], ["N", 0.0965, 0.4768, 0.8918], ["O", 0.2752, 0.7047, 0.4954], ["Y", 0.2864, 0.3267, 0.6998], ["O", 0.7408, 0.5457, 0.6326], ["O", 0.7889, 0.174, 0.4797], ["O", 0.0099, 0.4459, 0.7969], ["N", 0.0081, 0.5565, 0.4989], ["N", 0.5542, 0.0591, 0.4874], ["O", 0.5705, 0.2701, 0.6206], ["O", 0.3039, 0.6927, 0.6813], ["Sc", 0.5789, 0.6121, 0.9191], ["Y", 0.6442, 0.16, 0.8271], ["Y", 0.4366, 0.113, 0.6355], ["O", 0.652, 0.2764, 0.5422], ["O", 0.9071, 0.9143, 0.8713], ["Y", 0.9545, 0.2977, 0.8373], ["O", 0.7283, 0.6642, 0.8937], ["O", 0.39, 0.8877, 0.4648], ["O", 0.8163, 0.8787, 0.6392], ["Y", 0.0052, 0.3614, 0.7347], ["N", 0.1119, 0.2237, 0.6764], ["O", 0.7378, 0.8323, 0.4767], ["Sc", 0.0382, 0.7933, 0.8849], ["O", 0.3311, 0.7573, 0.9688], ["O", 0.9604, 0.6606, 0.8474], ["N", 0.1423, 0.1382, 0.9674], ["O", 0.1394, 0.9259, 0.9061], ["Y", 0.3326, 0.8744, 0.9086], ["O", 0.8439, 0.7466, 0.7304], ["N", 0.3497, 0.7406, 0.7708], ["Y", 0.932, 0.9236, 0.5852], ["Y", 0.1576, 0.3048, 0.9151], ["Y", 0.0193, 0.272, 0.6142], ["Y", 0.7133, 0.8418, 0.8666], ["Y", 0.8503, 0.3133, 0.528], ["O", 0.0621, 0.8659, 0.6328], ["O", 0.1157, 0.1097, 0.4674], ["O", 0.8286, 0.2551, 0.5975], ["Y", 0.1567, 0.5807, 0.651], ["O", 0.8948, 0.9064, 0.9711], ["O", 0.1052, 0.6705, 0.7761], ["O", 0.2738, 0.5103, 0.8075], ["O", 0.5102, 0.9196, 0.7426], ["O", 0.8303, 0.1549, 0.8519], ["Y", 0.1935, 0.8336, 0.7967], ["N", 0.421, 0.4629, 0.7363], ["Y", 0.4892, 0.9237, 0.8135], ["N", 0.3776, 0.0234, 0.9498], ["O", 0.8002, 0.4744, 0.5556], ["O", 0.0852, 0.179, 0.868], ["Sc", 0.5454, 0.071, 0.9304], ["Y", 0.7551, 0.292, 0.926], ["Sc", 0.3683, 0.8411, 0.7188], ["O", 0.4162, 0.675, 0.8997], ["Y", 0.4705, 0.576, 0.678], ["Sc", 0.6681, 0.4671, 0.8439], ["N", 0.0325, 0.7003, 0.9413]]}, "definitions": "The barrier for holes is the channel's valence edge less the insulator's, and that for electrons is the insulator's conduction edge less the channel's. By our own rule, the glass's valence edge passes over one filled level for every 20 anions, which in oxides usually puts it 0.2 to 0.7 eV under the highest, and with nitrogen can put it further. Its conduction edge passes over up to as many empty levels that are spread over fewer than ten atoms.", "run_times": ["r²SCAN and HSE06 on the channel's crystal in our DFT code (8 atoms): 44 s on 16 vCPUs (Intel Xeon).", "melt, quench and vibrations of the glass with PET-MAD, 6 runs (104 atoms): 2,181 to 2,234 s each on 4 vCPUs (AMD EPYC).", "r²SCAN relaxation of the glass in our DFT code, 6 runs (104 atoms): 133 to 477 s each on 16 vCPUs (AMD EPYC, Intel Xeon).", "levels of the glass in our DFT code, once with HSE06 and twice with dielectric-dependent PBE0, 6 runs (104 atoms): 210 to 479 s each on 16 vCPUs (AMD EPYC, Intel Xeon).", "melt and quench of the insulator on the channel with PET-MAD, 10 runs (228 atoms): 838 to 1,680 s each on 16 vCPUs (AMD EPYC).", "r²SCAN relaxation of the stack in our DFT code, 10 runs (228 atoms): 310 to 1,048 s each on 16 vCPUs (AMD EPYC, Intel Xeon)."]}